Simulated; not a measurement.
{"formula": "AgZnAl2", "space_group": "C2/m", "property": "orbital make-up of the electronic states", "method": {"name": "r²SCAN, with Löwdin's projections of the states", "program": "our DFT code", "known_error": "In our tests on 61 crystals, our DFT code and VASP agreed within 0.05 eV on a centre and 1 point on a share nine times in ten, but another choice of orbitals often changes a share by 10 to 60% of itself, and typically moves a centre by 0.1 eV, or by 0.3 for an early metal's d and 0.7 for a metal's p."}, "notes": ["Our DFT code projects the states on free atoms' orbitals, made orthogonal by Löwdin's method, and our own script averages over energy, so counts and shares are approximate.", "A shell's centre is the mean energy of the middle 80% of its filled states, over all its element's atoms, and its marks are the means around their 10% and 90% points. Its count includes its share of the bonds, so a formally empty shell has one too.", "In our tests against measurement (in arXiv:1505.05245 and arXiv:2007.11150), r²SCAN put the d states of Zn and Cd 1.6 to 3.2 eV too high.", "Energies are from the Fermi level, and states are counted down to −12 eV, or −17 for Zn 3d and Al 3p. A shell may have gaps between its marks, so its centre is a mean and needn't be a level. Weight in a distant band can pull a mark far out, and the centre too.", "Densities of states are of both spins, and are converged to about 5%, except beside narrow peaks and in dips. Those at the Fermi level are averaged over about 0.1 eV, so beside a steep edge they take in its tail."], "caution": "Some of these results are doubtful; see the notes after them.", "values": {"filled_shells": {"Ag 4d": {"electrons_per_atom": 9.8, "centre_eV": -5.86, "lower_mark_eV": -7.0, "upper_mark_eV": -4.5}, "Zn 3d": {"electrons_per_atom": 9.9, "centre_eV": -7.97, "lower_mark_eV": -8.3, "upper_mark_eV": -7.4}, "Al 3p": {"electrons_per_atom": 2.5, "centre_eV": -4.22, "lower_mark_eV": -8.5, "upper_mark_eV": -0.9}}, "states_at_the_fermi_level_per_eV_per_atom": 0.29, "mean_states_per_eV_per_atom_in_ranges_from_the_fermi_level": {"−1.5 to 0 eV": 0.32, "−0.3 to 0 eV": 0.3, "0 to 0.3 eV": 0.27, "0 to 1.5 eV": 0.3}, "shares_at_the_fermi_level_percent": {"Al 3p": 45, "Ag 4d": 5, "Zn 3d": 1, "the rest": 49}, "states_at_the_fermi_level_per_eV_per_atom_of_its_element": {"Ag 4d": 0.056, "Zn 3d": 0.011, "Al 3p": 0.26}}, "structure": {"cell": {"a": 8.842, "b": 2.938, "c": 4.996, "beta": 100.69}, "sites": [["Ag", "2a", 0, 0, 0], ["Zn", "2d", 0, 0.5, 0.5], ["Al", "4i", 0.2484, 0, 0.7453]], "relaxed_in": "r²SCAN", "starting_structure": "a calculated one from the Alexandria database"}, "ground_state": {"method": "r²SCAN", "program": "our DFT code", "energy_above_hull_meV_per_atom": 43, "magnetic_order": "none"}, "notes_on_the_results": {"notes": ["Within 1.5 eV of the Fermi level the density of states, per eV and atom and averaged over about 0.1 eV, is highest (0.36) at −1.45 eV. Within 1.5 eV of the Fermi level it is lowest (0.27) at +0.10 eV.", "The rest of the states lies in shells that aren't named, such as most elements' outer s, or in no orbital, as between the atoms. At the Fermi level it is so large that the named shells are a poor description. Most metals' empty p shells aren't projected on, so their neighbours' counts and shares take in part of that weight.", "The remaining notes are on the crystal's structure and ground state.", "Another structure of this formula, one from Alexandria in space group R-3m, lies 13 meV per atom below the crystal."]}, "run_times": {"this_property": ["Our DFT code, r²SCAN single point with density of states (4 atoms, 1,183 k-points, 7,406-point k-mesh for the density of states): 26 s on 16 vCPUs (Intel Xeon)."]}}